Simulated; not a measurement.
{"material": "monolayer MoSi₂N₄ on RuAl(110)", "family": "contacts to monolayer semiconductors", "design": {"channel": "MoSi2N4", "contact": "RuAl", "face": null}, "system": "monolayer MoSi₂N₄ on RuAl(110)", "channel": "MoSi₂N₄", "contact": "RuAl", "contact_structure": "B2", "contact_face": "(110)", "method": "One unstrained sheet on a slab of the contact, relaxed in r²SCAN+rVV10 by our DFT code, with 0.1 eV of Gaussian smearing, from a structure that the learned potential PET-MAD had chosen and relaxed. The free sheet's HSE06 band edges, with spin–orbit shifts from r²SCAN in VASP, are placed by the electrostatic potential at the sheet's innermost atoms. The values are the cells' weighted mean.", "check_against_measurements": {"summary": "Against published spectra of 18 monolayers on clean conductors (such as those of Bruix et al.), hole barriers were 0.20 eV off (root mean square, and 0.64 at worst), and the change from one channel to another 0.13 eV off, while three monolayer transistors' electron barriers (Xing et al. and Liu et al.) were 0.16 to 0.63 eV under the calculated ones. The change from one contact to another is much less sure: in those spectra it was 0.23 eV off, no better than predicting no change (0.20), and in devices, mostly of thicker flakes that were calculated as one sheet, it was 0.34 eV off against 0.42, a gain that rests on one laboratory's series, with only 5 of 14 large calculated changes measured at half their size or more. One more measured contact gave no result, as its relaxation didn't settle. A later comparison, with one spectrum each of MoSSe, WSSe, PtTe₂, phosphorene, arsenene and PbI₂ (such as that of Sakano et al.), was worse: their hole barriers were 0.38 eV off (0.73 for phosphorene), and a change of channel 0.41 eV, against 0.73 for predicting none. Beyond those, only the dichalcogenides of Mo and W, PtSe₂, InSe and GaSe were compared. The other properties, the metallic compounds and most of the other contacts weren't.", "properties": {"electron barrier": {"bar": "missed, with an error of 0.23 eV in a change of contact in spectra, against 0.20 for predicting no change, though it met the bar in devices and, over all the spectra, for a change of channel", "least_change_taken_as_resolved": "0.45 eV"}, "hole barrier": {"bar": "missed, with an error of 0.23 eV in a change of contact in spectra, against 0.20 for predicting no change, though it met the bar in devices and, over all the spectra, for a change of channel", "least_change_taken_as_resolved": "0.45 eV"}}, "failed": {"a barrier's change between two contacts, against spectra": "an error in a change of 0.23 eV, against a bar of 0.40 and 0.20 for predicting no change, though it beat that against devices"}}, "limits": "This is an ideal, clean and static contact to an undoped sheet, unlike a metal that is evaporated straight onto one. The free sheet's edges are moved rigidly, which leaves out the contact's screening of the gap and the mixing of their states. Barriers read from transistors can be far lower. Only pure Fe, Co and Ni have spin, and no charge density wave is looked for, though a contact's free top layer can relax into one. The sheet can shift one thin slab's work function by up to about 0.3 eV.", "definitions": "The electron barrier is the sheet's conduction edge less the Fermi level, and the hole barrier the Fermi level less its valence edge. The spacing is between the two facing planes of atoms. The work of separation parts the two without letting either relax.", "free_sheet": {"structure": "MoSi₂N₄ type (α₁)", "lattice_A": [2.889, 2.889], "ionisation_energy_eV": 5.873, "electron_affinity_eV": 3.496}, "values": {"electron_barrier_eV": 0.624, "hole_barrier_eV": 1.753, "work_function_of_slab_underside_eV": 4.88, "vacuum_level_change_on_adding_sheet_eV": -0.761, "rigid_work_of_separation_J_per_m2": 0.415, "spacing_between_outer_planes_A": 3.32}, "cells": [{"contact_thickness": "5 planes", "contact_strains": [-0.0092, -0.0292], "area_A2": 72.3, "weight": 0.5, "values": {"electron_barrier_eV": 0.627, "hole_barrier_eV": 1.75, "work_function_of_slab_underside_eV": 4.893, "vacuum_level_change_on_adding_sheet_eV": -0.77, "rigid_work_of_separation_J_per_m2": 0.419, "spacing_between_outer_planes_A": 3.307}, "largest_force_eV_per_A": 0.012, "structure_from_learned_potential": {"cell_A": [[0.0, 5.004, 0.0], [-14.446, 0.0, 0.0], [0.0, 0.0, 32.302]], "symbols": ["Mo", "N", "Si", "N", "N", "Si", "N", "Mo", "N", "Si", "N", "N", "Si", "N", "Mo", "N", "Si", "N", "N", "Si", "N", "Mo", "N", "Si", "N", "N", "Si", "N", "Mo", "N", "Si", "N", "N", "Si", "N", "Mo", "N", "Si", "N", "N", "Si", "N", "Mo", "N", "Si", "N", "N", "Si", "N", "Mo", "N", "Si", "N", "N", "Si", "N", "Mo", "N", "Si", "N", "N", "Si", "N", "Mo", "N", "Si", "N", "N", "Si", "N", "Ru", "Ru", "Ru", "Ru", "Ru", "Ru", "Al", "Al", "Al", "Al", "Al", "Al", "Ru", "Ru", "Ru", "Ru", "Ru", "Ru", "Al", "Al", "Al", "Al", "Al", "Al", "Ru", "Ru", "Ru", "Ru", "Ru", "Ru", "Al", "Al", "Al", "Al", "Al", "Al", "Ru", "Ru", "Ru", "Ru", "Ru", "Ru", "Al", "Al", "Al", "Al", "Al", "Al", "Ru", "Ru", "Ru", "Ru", "Ru", "Ru", "Al", "Al", "Al", "Al", "Al", "Al"], "positions_A": [[-15.174, 2.879, 21.744], [-15.173, 4.547, 23.005], [-15.173, 4.546, 24.744], [-13.732, 3.711, 25.25], [-15.195, 4.54, 20.471], [-15.18, 4.546, 18.754], [-13.721, 3.737, 18.259], [-16.618, 5.381, 21.756], [-16.611, 7.049, 23.016], [-16.615, 7.049, 24.754], [-15.171, 6.213, 25.25], [-16.627, 7.055, 20.478], [-16.63, 7.037, 18.76], [-15.168, 6.213, 18.255], [-12.286, 2.888, 21.754], [-12.294, 4.554, 23.015], [-12.29, 4.549, 24.754], [-10.85, 3.718, 25.276], [-12.274, 4.571, 20.48], [-12.269, 4.57, 18.766], [-10.807, 3.737, 18.277], [-13.732, 5.384, 21.743], [-13.733, 7.052, 23.004], [-13.732, 7.049, 24.743], [-12.292, 6.216, 25.26], [-13.719, 7.053, 20.471], [-13.721, 7.063, 18.757], [-12.259, 6.249, 18.192], [-9.4, 2.885, 21.798], [-9.406, 4.555, 23.055], [-9.401, 4.554, 24.79], [-7.954, 3.724, 25.302], [-9.388, 4.556, 20.542], [-9.376, 4.557, 18.832], [-7.94, 3.707, 18.343], [-10.843, 5.392, 21.776], [-10.853, 7.058, 23.035], [-10.847, 7.054, 24.772], [-9.404, 6.224, 25.292], [-10.842, 7.06, 20.499], [-10.819, 7.071, 18.78], [-9.375, 6.22, 18.317], [-6.503, 2.881, 21.814], [-6.501, 4.552, 23.068], [-6.505, 4.555, 24.801], [-5.054, 3.72, 25.291], [-6.506, 4.548, 20.558], [-6.507, 4.542, 18.848], [-5.079, 3.704, 18.315], [-7.95, 5.384, 21.815], [-7.956, 7.056, 23.068], [-7.954, 7.058, 24.801], [-6.504, 6.225, 25.302], [-7.948, 7.053, 20.562], [-7.946, 7.049, 18.856], [-6.522, 6.204, 18.338], [-3.613, 2.878, 21.776], [-3.606, 4.548, 23.034], [-3.612, 4.549, 24.771], [-2.165, 3.712, 25.26], [-3.613, 4.542, 20.504], [-3.63, 4.535, 18.79], [-2.192, 3.697, 18.189], [-5.056, 5.381, 21.796], [-5.052, 7.052, 23.054], [-5.058, 7.054, 24.789], [-3.608, 6.218, 25.275], [-5.068, 7.048, 20.536], [-5.075, 7.041, 18.824], [-3.646, 6.203, 18.278], [-2.371, 3.404, 15.683], [0.001, -0.0, 15.583], [-4.781, 1.686, 15.556], [-9.663, 3.314, 15.572], [-7.215, 0.012, 15.54], [-12.081, 1.583, 15.682], [-2.403, 0.882, 15.422], [-14.451, 2.503, 15.412], [-4.8, 4.178, 15.467], [-9.647, 0.821, 15.475], [-7.221, 2.513, 15.399], [-12.041, 4.106, 15.403], [-3.612, 0.0, 13.386], [-1.204, 1.668, 13.386], [-6.019, 3.336, 13.386], [-10.835, 0.0, 13.386], [-8.427, 1.668, 13.386], [-13.243, 3.336, 13.386], [-3.612, 2.502, 13.432], [-1.204, 4.17, 13.432], [-6.019, 0.834, 13.432], [-10.835, 2.502, 13.432], [-8.427, 4.17, 13.432], [-13.243, 0.834, 13.432], [-4.816, 1.668, 11.274], [-2.408, 3.336, 11.274], [-7.223, 0.0, 11.274], [-12.039, 1.668, 11.274], [-9.631, 3.336, 11.274], [0.0, 5.004, 11.274], [-4.816, 4.17, 11.261], [-2.408, 0.834, 11.261], [-7.223, 2.502, 11.261], [-12.039, 4.17, 11.261], [-9.631, 0.834, 11.261], [0.0, 2.502, 11.261], [-6.019, 3.336, 9.14], [-3.612, 0.0, 9.14], [-8.427, 1.668, 9.14], [-13.243, 3.336, 9.14], [-10.835, 0.0, 9.14], [-1.204, 1.668, 9.14], [-6.019, 0.834, 9.126], [-3.612, 2.502, 9.126], [-8.427, 4.17, 9.126], [-13.243, 0.834, 9.126], [-10.835, 2.502, 9.126], [-1.204, 4.17, 9.126], [-7.223, 0.0, 7.0], [-4.816, 1.668, 7.0], [-9.631, 3.336, 7.0], [0.0, 0.0, 7.0], [-12.039, 1.668, 7.0], [-2.408, 3.336, 7.0], [-7.223, 2.502, 7.03], [-4.816, 4.17, 7.03], [-9.631, 0.834, 7.03], [0.0, 2.502, 7.03], [-12.039, 4.17, 7.03], [-2.408, 0.834, 7.03]]}, "structure_after_dft": {"cell_A": [[0.0, 5.004, 0.0], [-14.446, 0.0, 0.0], [0.0, 0.0, 32.302]], "symbols": ["Mo", "N", "Si", "N", "N", "Si", "N", "Mo", "N", "Si", "N", "N", "Si", "N", "Mo", "N", "Si", "N", "N", "Si", "N", "Mo", "N", "Si", "N", "N", "Si", "N", "Mo", "N", "Si", "N", "N", "Si", "N", "Mo", "N", "Si", "N", "N", "Si", "N", "Mo", "N", "Si", "N", "N", "Si", "N", "Mo", "N", "Si", "N", "N", "Si", "N", "Mo", "N", "Si", "N", "N", "Si", "N", "Mo", "N", "Si", "N", "N", "Si", "N", "Ru", "Ru", "Ru", "Ru", "Ru", "Ru", "Al", "Al", "Al", "Al", "Al", "Al", "Ru", "Ru", "Ru", "Ru", "Ru", "Ru", "Al", "Al", "Al", "Al", "Al", "Al", "Ru", "Ru", "Ru", "Ru", "Ru", "Ru", "Al", "Al", "Al", "Al", "Al", "Al", "Ru", "Ru", "Ru", "Ru", "Ru", "Ru", "Al", "Al", "Al", "Al", "Al", "Al", "Ru", "Ru", "Ru", "Ru", "Ru", "Ru", "Al", "Al", "Al", "Al", "Al", "Al"], "positions_A": [[-15.17, 2.884, 21.991], [-15.169, 4.551, 23.236], [-15.17, 4.551, 24.97], [-13.726, 3.717, 25.467], [-15.175, 4.55, 20.744], [-15.173, 4.55, 19.008], [-13.724, 3.722, 18.525], [-16.615, 5.386, 21.994], [-16.612, 7.054, 23.239], [-16.614, 7.054, 24.973], [-15.169, 6.219, 25.467], [-16.617, 7.055, 20.748], [-16.619, 7.051, 19.013], [-15.17, 6.219, 18.525], [-12.281, 2.886, 21.992], [-12.283, 4.553, 23.237], [-12.282, 4.552, 24.972], [-10.839, 3.719, 25.472], [-12.279, 4.557, 20.746], [-12.278, 4.557, 19.012], [-10.83, 3.724, 18.529], [-13.726, 5.386, 21.99], [-13.726, 7.054, 23.235], [-13.726, 7.054, 24.97], [-12.282, 6.22, 25.469], [-13.723, 7.054, 20.744], [-13.724, 7.056, 19.01], [-12.275, 6.228, 18.506], [-9.393, 2.885, 22.002], [-9.394, 4.554, 23.247], [-9.393, 4.553, 24.981], [-7.948, 3.72, 25.479], [-9.39, 4.553, 20.76], [-9.388, 4.555, 19.027], [-7.944, 3.717, 18.543], [-10.837, 5.388, 21.997], [-10.84, 7.056, 23.242], [-10.838, 7.055, 24.976], [-9.394, 6.222, 25.476], [-10.836, 7.056, 20.751], [-10.832, 7.059, 19.015], [-9.387, 6.222, 18.542], [-6.502, 2.884, 22.007], [-6.501, 4.553, 23.25], [-6.502, 4.554, 24.984], [-5.056, 3.719, 25.478], [-6.503, 4.552, 20.765], [-6.503, 4.55, 19.032], [-5.062, 3.715, 18.543], [-7.947, 5.387, 22.007], [-7.948, 7.056, 23.25], [-7.948, 7.056, 24.984], [-6.502, 6.222, 25.48], [-7.946, 7.055, 20.765], [-7.946, 7.054, 19.033], [-6.506, 6.217, 18.543], [-3.612, 2.883, 21.999], [-3.61, 4.552, 23.243], [-3.612, 4.552, 24.978], [-2.166, 3.717, 25.47], [-3.612, 4.55, 20.754], [-3.618, 4.548, 19.02], [-2.175, 3.713, 18.507], [-5.057, 5.386, 22.004], [-5.055, 7.054, 23.248], [-5.057, 7.055, 24.982], [-3.611, 6.22, 25.474], [-5.06, 7.053, 20.761], [-5.061, 7.052, 19.028], [-3.62, 6.216, 18.532], [-2.4, 3.356, 15.283], [0.002, 0.003, 15.248], [-4.814, 1.663, 15.243], [-9.632, 3.337, 15.249], [-7.223, 0.003, 15.248], [-12.05, 1.646, 15.281], [-2.406, 0.853, 15.182], [-14.448, 2.506, 15.177], [-4.815, 4.163, 15.198], [-9.634, 0.837, 15.199], [-7.222, 2.506, 15.178], [-12.037, 4.148, 15.176], [-3.612, 0.0, 13.088], [-1.204, 1.668, 13.088], [-6.019, 3.336, 13.088], [-10.835, 0.0, 13.088], [-8.427, 1.668, 13.088], [-13.243, 3.336, 13.088], [-3.612, 2.502, 13.128], [-1.204, 4.17, 13.128], [-6.019, 0.834, 13.128], [-10.835, 2.502, 13.128], [-8.427, 4.17, 13.128], [-13.243, 0.834, 13.128], [-4.816, 1.668, 10.993], [-2.408, 3.336, 10.993], [-7.223, 0.0, 10.993], [-12.039, 1.668, 10.993], [-9.631, 3.336, 10.993], [0.0, 5.004, 10.993], [-4.816, 4.17, 10.971], [-2.408, 0.834, 10.971], [-7.223, 2.502, 10.971], [-12.039, 4.17, 10.971], [-9.631, 0.834, 10.971], [0.0, 2.502, 10.971], [-6.019, 3.336, 8.857], [-3.612, 0.0, 8.857], [-8.427, 1.668, 8.857], [-13.243, 3.336, 8.857], [-10.835, 0.0, 8.857], [-1.204, 1.668, 8.857], [-6.019, 0.834, 8.868], [-3.612, 2.502, 8.868], [-8.427, 4.17, 8.868], [-13.243, 0.834, 8.868], [-10.835, 2.502, 8.868], [-1.204, 4.17, 8.868], [-7.223, 0.0, 6.732], [-4.816, 1.668, 6.732], [-9.631, 3.336, 6.732], [0.0, 0.0, 6.732], [-12.039, 1.668, 6.732], [-2.408, 3.336, 6.732], [-7.223, 2.502, 6.738], [-4.816, 4.17, 6.738], [-9.631, 0.834, 6.738], [0.0, 2.502, 6.738], [-12.039, 4.17, 6.738], [-2.408, 0.834, 6.738]]}}, {"contact_thickness": "6 planes", "contact_strains": [-0.0092, -0.0292], "area_A2": 72.3, "weight": 0.5, "values": {"electron_barrier_eV": 0.621, "hole_barrier_eV": 1.756, "work_function_of_slab_underside_eV": 4.867, "vacuum_level_change_on_adding_sheet_eV": -0.751, "rigid_work_of_separation_J_per_m2": 0.411, "spacing_between_outer_planes_A": 3.333}, "largest_force_eV_per_A": 0.015, "structure_from_learned_potential": {"cell_A": [[0.0, 5.004, 0.0], [-14.446, 0.0, 0.0], [0.0, 0.0, 34.439]], "symbols": ["Mo", "N", "Si", "N", "N", "Si", "N", "Mo", "N", "Si", "N", "N", "Si", "N", "Mo", "N", "Si", "N", "N", "Si", "N", "Mo", "N", "Si", "N", "N", "Si", "N", "Mo", "N", "Si", "N", "N", "Si", "N", "Mo", "N", "Si", "N", "N", "Si", "N", "Mo", "N", "Si", "N", "N", "Si", "N", "Mo", "N", "Si", "N", "N", "Si", "N", "Mo", "N", "Si", "N", "N", "Si", "N", "Mo", "N", "Si", "N", "N", "Si", "N", "Ru", "Ru", "Ru", "Ru", "Ru", "Ru", "Al", "Al", "Al", "Al", "Al", "Al", "Ru", "Ru", "Ru", "Ru", "Ru", "Ru", "Al", "Al", "Al", "Al", "Al", "Al", "Ru", "Ru", "Ru", "Ru", "Ru", "Ru", "Al", "Al", "Al", "Al", "Al", "Al", "Ru", "Ru", "Ru", "Ru", "Ru", "Ru", "Al", "Al", "Al", "Al", "Al", "Al", "Ru", "Ru", "Ru", "Ru", "Ru", "Ru", "Al", "Al", "Al", "Al", "Al", "Al", "Ru", "Ru", "Ru", "Ru", "Ru", "Ru", "Al", "Al", "Al", "Al", "Al", "Al"], "positions_A": [[-17.578, 1.205, 23.883], [-17.575, 2.872, 25.145], [-17.576, 2.87, 26.883], [-16.134, 2.036, 27.389], [-17.598, 2.866, 22.611], [-17.583, 2.872, 20.894], [-16.125, 2.063, 20.398], [-19.021, 3.706, 23.896], [-19.014, 5.374, 25.155], [-19.018, 5.373, 26.893], [-17.574, 4.538, 27.389], [-19.03, 5.38, 22.619], [-19.034, 5.364, 20.9], [-17.572, 4.54, 20.395], [-14.689, 1.214, 23.892], [-14.697, 2.88, 25.154], [-14.692, 2.874, 26.892], [-13.252, 2.043, 27.414], [-14.678, 2.897, 22.618], [-14.673, 2.897, 20.904], [-13.211, 2.063, 20.414], [-16.135, 3.71, 23.882], [-16.136, 5.378, 25.144], [-16.134, 5.374, 26.883], [-14.694, 4.542, 27.399], [-16.122, 5.38, 22.61], [-16.125, 5.39, 20.896], [-14.663, 4.576, 20.33], [-11.803, 1.211, 23.935], [-11.809, 2.881, 25.193], [-11.804, 2.879, 26.927], [-10.357, 2.049, 27.439], [-11.791, 2.882, 22.678], [-11.78, 2.883, 20.969], [-10.344, 2.033, 20.478], [-13.246, 3.718, 23.914], [-13.255, 5.384, 25.173], [-13.249, 5.38, 26.91], [-11.806, 4.549, 27.429], [-13.245, 5.386, 22.637], [-13.223, 5.397, 20.918], [-11.779, 4.546, 20.454], [-8.907, 1.205, 23.951], [-8.905, 2.876, 25.204], [-8.908, 2.879, 26.938], [-7.457, 2.044, 27.429], [-8.91, 2.873, 22.694], [-8.911, 2.867, 20.985], [-7.482, 2.029, 20.454], [-10.354, 3.71, 23.952], [-10.359, 5.381, 25.205], [-10.356, 5.382, 26.938], [-8.907, 4.55, 27.439], [-10.352, 5.378, 22.698], [-10.35, 5.374, 20.992], [-8.925, 4.529, 20.473], [-6.017, 1.203, 23.914], [-6.01, 2.872, 25.173], [-6.015, 2.873, 26.91], [-4.568, 2.037, 27.399], [-6.016, 2.866, 22.643], [-6.034, 2.86, 20.929], [-4.595, 2.023, 20.33], [-7.459, 3.705, 23.934], [-7.456, 5.376, 25.192], [-7.461, 5.378, 26.926], [-6.011, 4.542, 27.413], [-7.472, 5.372, 22.674], [-7.479, 5.366, 20.962], [-6.049, 4.528, 20.418], [-2.407, 3.336, 17.724], [-0.042, -0.085, 17.82], [-4.778, 1.735, 17.822], [-9.622, 3.348, 17.682], [-7.189, 0.019, 17.697], [-12.072, 1.647, 17.715], [-2.412, 0.835, 17.548], [-14.449, 2.438, 17.539], [-4.81, 4.216, 17.559], [-9.629, 0.846, 17.534], [-7.207, 2.51, 17.603], [-12.054, 4.157, 17.611], [-3.612, 0.0, 15.522], [-1.204, 1.668, 15.522], [-6.019, 3.336, 15.522], [-10.835, 0.0, 15.522], [-8.427, 1.668, 15.522], [-13.243, 3.336, 15.522], [-3.612, 2.502, 15.578], [-1.204, 4.17, 15.578], [-6.019, 0.834, 15.578], [-10.835, 2.502, 15.578], [-8.427, 4.17, 15.578], [-13.243, 0.834, 15.578], [-4.816, 1.668, 13.427], [-2.408, 3.336, 13.427], [-7.223, 0.0, 13.427], [-12.039, 1.668, 13.427], [-9.631, 3.336, 13.427], [0.0, 5.004, 13.427], [-4.816, 4.17, 13.389], [-2.408, 0.834, 13.389], [-7.223, 2.502, 13.389], [-12.039, 4.17, 13.389], [-9.631, 0.834, 13.389], [0.0, 2.502, 13.389], [-6.019, 3.336, 11.256], [-3.612, 0.0, 11.256], [-8.427, 1.668, 11.256], [-13.243, 3.336, 11.256], [-10.835, 0.0, 11.256], [-1.204, 1.668, 11.256], [-6.019, 0.834, 11.29], [-3.612, 2.502, 11.29], [-8.427, 4.17, 11.29], [-13.243, 0.834, 11.29], [-10.835, 2.502, 11.29], [-1.204, 4.17, 11.29], [-7.223, 0.0, 9.154], [-4.816, 1.668, 9.154], [-9.631, 3.336, 9.154], [0.0, 0.0, 9.154], [-12.039, 1.668, 9.154], [-2.408, 3.336, 9.154], [-7.223, 2.502, 9.115], [-4.816, 4.17, 9.115], [-9.631, 0.834, 9.115], [0.0, 2.502, 9.115], [-12.039, 4.17, 9.115], [-2.408, 0.834, 9.115], [-8.427, 1.668, 7.0], [-6.019, 3.336, 7.0], [-10.835, 0.0, 7.0], [-1.204, 1.668, 7.0], [-13.243, 3.336, 7.0], [-3.612, 5.004, 7.0], [-8.427, 4.17, 7.042], [-6.019, 0.834, 7.042], [-10.835, 2.502, 7.042], [-1.204, 4.17, 7.042], [-13.243, 0.834, 7.042], [-3.612, 2.502, 7.042]]}, "structure_after_dft": {"cell_A": [[0.0, 5.004, 0.0], [-14.446, 0.0, 0.0], [0.0, 0.0, 34.439]], "symbols": ["Mo", "N", "Si", "N", "N", "Si", "N", "Mo", "N", "Si", "N", "N", "Si", "N", "Mo", "N", "Si", "N", "N", "Si", "N", "Mo", "N", "Si", "N", "N", "Si", "N", "Mo", "N", "Si", "N", "N", "Si", "N", "Mo", "N", "Si", "N", "N", "Si", "N", "Mo", "N", "Si", "N", "N", "Si", "N", "Mo", "N", "Si", "N", "N", "Si", "N", "Mo", "N", "Si", "N", "N", "Si", "N", "Mo", "N", "Si", "N", "N", "Si", "N", "Ru", "Ru", "Ru", "Ru", "Ru", "Ru", "Al", "Al", "Al", "Al", "Al", "Al", "Ru", "Ru", "Ru", "Ru", "Ru", "Ru", "Al", "Al", "Al", "Al", "Al", "Al", "Ru", "Ru", "Ru", "Ru", "Ru", "Ru", "Al", "Al", "Al", "Al", "Al", "Al", "Ru", "Ru", "Ru", "Ru", "Ru", "Ru", "Al", "Al", "Al", "Al", "Al", "Al", "Ru", "Ru", "Ru", "Ru", "Ru", "Ru", "Al", "Al", "Al", "Al", "Al", "Al", "Ru", "Ru", "Ru", "Ru", "Ru", "Ru", "Al", "Al", "Al", "Al", "Al", "Al"], "positions_A": [[-17.574, 1.207, 24.159], [-17.574, 2.875, 25.404], [-17.574, 2.875, 27.139], [-16.13, 2.04, 27.635], [-17.578, 2.874, 22.912], [-17.577, 2.874, 21.176], [-16.128, 2.046, 20.693], [-19.018, 3.71, 24.162], [-19.016, 5.377, 25.407], [-19.018, 5.377, 27.142], [-17.573, 4.542, 27.636], [-19.02, 5.378, 22.916], [-19.022, 5.375, 21.181], [-17.574, 4.543, 20.693], [-14.685, 1.209, 24.16], [-14.687, 2.877, 25.406], [-14.686, 2.876, 27.14], [-13.243, 2.042, 27.641], [-14.682, 2.88, 22.914], [-14.682, 2.881, 21.18], [-13.233, 2.047, 20.696], [-16.13, 3.71, 24.158], [-16.13, 5.378, 25.403], [-16.13, 5.377, 27.138], [-14.686, 4.543, 27.637], [-16.127, 5.378, 22.912], [-16.128, 5.38, 21.178], [-14.679, 4.551, 20.676], [-11.796, 1.209, 24.171], [-11.798, 2.877, 25.415], [-11.797, 2.877, 27.149], [-10.352, 2.044, 27.648], [-11.793, 2.876, 22.928], [-11.791, 2.878, 21.195], [-10.348, 2.041, 20.71], [-13.241, 3.712, 24.166], [-13.243, 5.379, 25.41], [-13.242, 5.378, 27.144], [-11.798, 4.545, 27.645], [-13.24, 5.38, 22.919], [-13.236, 5.383, 21.183], [-11.791, 4.545, 20.709], [-8.906, 1.208, 24.176], [-8.905, 2.876, 25.419], [-8.906, 2.877, 27.153], [-7.46, 2.043, 27.646], [-8.907, 2.875, 22.933], [-8.906, 2.874, 21.201], [-7.465, 2.039, 20.71], [-10.351, 3.71, 24.175], [-10.352, 5.379, 25.419], [-10.352, 5.379, 27.153], [-8.906, 4.546, 27.649], [-10.35, 5.379, 22.933], [-10.35, 5.378, 21.201], [-8.909, 4.541, 20.71], [-6.016, 1.207, 24.168], [-6.014, 2.875, 25.412], [-6.016, 2.876, 27.146], [-4.57, 2.041, 27.639], [-6.017, 2.874, 22.922], [-6.021, 2.872, 21.188], [-4.579, 2.037, 20.677], [-7.461, 3.709, 24.172], [-7.459, 5.378, 25.416], [-7.461, 5.379, 27.151], [-6.015, 4.544, 27.643], [-7.463, 5.376, 22.929], [-7.464, 5.376, 21.196], [-6.023, 4.54, 20.7], [-2.406, 3.34, 17.382], [-0.01, -0.019, 17.412], [-4.809, 1.685, 17.413], [-9.631, 3.339, 17.384], [-7.222, -0.005, 17.377], [-12.04, 1.669, 17.384], [-2.41, 0.839, 17.329], [-14.445, 2.484, 17.328], [-4.815, 4.186, 17.334], [-9.63, 0.837, 17.33], [-7.223, 2.495, 17.348], [-12.042, 4.173, 17.349], [-3.612, 0.0, 15.242], [-1.204, 1.668, 15.242], [-6.019, 3.336, 15.242], [-10.835, 0.0, 15.242], [-8.427, 1.668, 15.242], [-13.243, 3.336, 15.242], [-3.612, 2.502, 15.259], [-1.204, 4.17, 15.259], [-6.019, 0.834, 15.259], [-10.835, 2.502, 15.259], [-8.427, 4.17, 15.259], [-13.243, 0.834, 15.259], [-4.816, 1.668, 13.128], [-2.408, 3.336, 13.128], [-7.223, 0.0, 13.128], [-12.039, 1.668, 13.128], [-9.631, 3.336, 13.128], [0.0, 5.004, 13.128], [-4.816, 4.17, 13.126], [-2.408, 0.834, 13.126], [-7.223, 2.502, 13.126], [-12.039, 4.17, 13.126], [-9.631, 0.834, 13.126], [0.0, 2.502, 13.126], [-6.019, 3.336, 10.99], [-3.612, 0.0, 10.99], [-8.427, 1.668, 10.99], [-13.243, 3.336, 10.99], [-10.835, 0.0, 10.99], [-1.204, 1.668, 10.99], [-6.019, 0.834, 10.988], [-3.612, 2.502, 10.988], [-8.427, 4.17, 10.988], [-13.243, 0.834, 10.988], [-10.835, 2.502, 10.988], [-1.204, 4.17, 10.988], [-7.223, 0.0, 8.867], [-4.816, 1.668, 8.867], [-9.631, 3.336, 8.867], [0.0, 0.0, 8.867], [-12.039, 1.668, 8.867], [-2.408, 3.336, 8.867], [-7.223, 2.502, 8.866], [-4.816, 4.17, 8.866], [-9.631, 0.834, 8.866], [0.0, 2.502, 8.866], [-12.039, 4.17, 8.866], [-2.408, 0.834, 8.866], [-8.427, 1.668, 6.737], [-6.019, 3.336, 6.737], [-10.835, 0.0, 6.737], [-1.204, 1.668, 6.737], [-13.243, 3.336, 6.737], [-3.612, 5.004, 6.737], [-8.427, 4.17, 6.752], [-6.019, 0.834, 6.752], [-10.835, 2.502, 6.752], [-1.204, 4.17, 6.752], [-13.243, 0.834, 6.752], [-3.612, 2.502, 6.752]]}}], "run_times": ["starting structure from the learned potential PET-MAD, 2 runs (130 to 142 atoms): 118 to 124 s each on 16 vCPUs (AMD EPYC, Intel Xeon).", "r²SCAN+rVV10 relaxation in our DFT code, 2 runs (130 to 142 atoms): 714 to 1,400 s each on 60 vCPUs (AMD EPYC, Intel Xeon).", "r²SCAN+rVV10 single point in our DFT code, 2 runs (130 to 142 atoms): 272 to 300 s each on 60 vCPUs (Intel Xeon).", "r²SCAN+rVV10 single points on the whole and its two parts in our DFT code, 2 runs (130 to 142 atoms): 173 to 322 s each on 60 vCPUs (AMD EPYC, Intel Xeon)."]}